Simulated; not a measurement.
{"formula": "NiRuAl2", "space_group": "P4/mmm", "property": "relaxed structure and formation energy", "method": {"name": "r²SCAN", "program": "dft", "known_error": "On alloys and other crystals with few anions or none in our tests, it missed measured formation enthalpies by 0.05 eV per atom and volumes by 1.5% on average. Its competing phases and elements may have used one too. Put on one zero, their energies agreed within 0.13 meV per atom in nine of ten, but about one magnetic run in fifty ended in another state."}, "notes": ["A learned potential took the relaxation's first steps, and DFT finished it. No distortion of lower symmetry was looked for, except any that an order of spins or orbitals brings, so the crystal may be unstable against one.", "The hull is built from a list of measured and predicted phases of these elements, in the same method. Most of those were relaxed by a learned potential and then loosely by DFT, which in a few left the potential's cell as it was.", "In our tests the cohesive energies of 22 transition metals missed by 0.4 eV per atom on average, and a compound carries its elements' errors in proportion.", "The states at the Fermi level are averaged over about 0.1 eV.", "The formation energy is relative to ferromagnetic fcc Ni, hcp Ru and fcc Al."], "caution": "Some of these results are doubtful; see the notes after them.", "values": {"formation_energy_eV_per_atom": -0.778, "energy_above_hull_meV_per_atom": 0, "cohesive_energy_eV_per_atom": 5.31, "band_gap_eV": 0.0, "states_at_fermi_level_per_eV_per_atom": 0.19, "unenhanced_sommerfeld_coefficient_mJ_per_K2_per_mol_of_atoms": 0.44, "density_g_per_cm3": 7.1, "volume_Å3_per_atom": 12.5, "magnetic_order": "none", "dimensions_of_bonding": 3, "is_polar": false, "nearest_neighbours_Å": {"Ni–Al": 2.53, "Ru–Al": 2.53}, "neighbours": {"Ni": "8 Al at 2.53 Å and 4 Ru at 2.88 Å", "Ru": "8 Al at 2.53 Å, 4 Ni at 2.88 Å and 2 Ru at 3.01 Å", "Al": "4 Ni at 2.53 Å, 4 Ru at 2.53 Å and 4 Al at 2.88 Å"}, "shortest_distances_of_other_pairs_Å": {"Ni–Ni": 3.01}, "lowest_mixture_of_other_formulas": [{"formula": "NiRu2Al3", "space_group": "Cmmm", "share_of_atoms": 0.75, "formation_energy_eV_per_atom": -0.782, "structure_is_from": "Alexandria"}, {"formula": "NiAl", "space_group": "Pm-3m", "share_of_atoms": 0.25, "formation_energy_eV_per_atom": -0.676, "structure_is_from": "the Materials Project"}], "energy_above_that_mixture_meV_per_atom": -23}, "structure": {"cell": {"a": 4.074, "c": 3.012}, "sites": [["Ni", "1a", 0, 0, 0], ["Ru", "1c", 0.5, 0.5, 0], ["Al", "2e", 0, 0.5, 0.5]], "relaxed_in": "r²SCAN", "before_relaxation": {"source": "a calculated one from the Open Quantum Materials Database", "space_group": "P4/mmm", "cell": {"a": 4.111, "c": 3.032}, "sites": [["Ni", "1a", 0, 0, 0], ["Ru", "1c", 0.5, 0.5, 0], ["Al", "2e", 0, 0.5, 0.5]]}}, "notes_on_the_results": {"notes": ["Learned potentials relaxed some other structures of this formula and put them higher, and DFT didn't calculate them, so one may still be lower. The nearest is in space group Fm-3m, and is estimated to lie about 40 meV per atom higher.", "The relaxed crystal is itself among the listed phases, one from OQMD.", "No lower state came from starting with parallel spins."]}, "run_times": {"relaxation_and_ground_state": ["The learned potential PET-OMat, first guess at the structure, which DFT may not use (4 atoms): 10 s on 4 vCPUs (Intel Xeon).", "r²SCAN single point, 4 runs (4 atoms): from 5 s (576 k-points, light settings) to 10 s (576 k-points, spin-polarised, light settings) on 4 vCPUs (AMD EPYC), summing to 30 s.", "r²SCAN relaxation (4 atoms, 768 k-points, 5 steps): 10 s on 4 vCPUs (AMD EPYC).", "r²SCAN relaxation (4 atoms, 4,312 k-points, 4 steps): 10 s on 16 vCPUs (AMD EPYC).", "r²SCAN single point with band energies (4 atoms, 882 k-points, bands at 373 k-points): 9 s on 4 vCPUs (AMD EPYC).", "Together these used 6.6 vCPU-minutes."]}}